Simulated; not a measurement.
{"series": "CO2* → CO* + O* on Rh(111)", "what_changes": "the layer that covers the face", "about": "These values are gathered from the members' own records, and the series may have further members that aren't given here. A pair of members is compared in the methods that have both. The methods disagree on it if two put it in opposite orders, each by more than any stated margin, and it's otherwise too close to tell if one is within that margin. Signs are counted likewise. A percentage is null where the mean size is within the margin. Agreement between methods doesn't show that they're right.", "quantities": [{"quantity": "the top above the free molecule, in eV", "methods_and_checks": ["Plane-wave PAW DFT. rev-vdW-DF2 made the structures and vibrations, from starts that learned potentials proposed, and r²SCAN+rVV10, optB88-vdW and RPBE are single points on those structures. optB88-vdW is close kin to rev-vdW-DF2, so their agreement shows little. RPBE has no dispersion, so it binds large fragments too weakly, to the slab and to each other. A star marks what is adsorbed. Energies are electronic, with no zero-point energy unless they say so. PET-MAD ran with D3 dispersion. A covered cell keeps its whole layer, and no barrier to getting through that is counted. Against 15 barriers of small molecules on Ru, Rh, Ir and NiAl, derived from measurements (three are those of functionals that match molecular beams, one of them RPBE), the mean absolute error was 0.41 eV (46% of the mean size) in rev-vdW-DF2, 0.50 (55%) in r²SCAN+rVV10, 0.35 (39%) in optB88-vdW and 0.16 (18%) in RPBE. On average rev-vdW-DF2 put the 7 from the gas 0.56 eV (77%) too low, the 5 splittings on the surface 0.29 eV (31%) too low and the 3 recombinations 0.28 eV (22%) too high. In rev-vdW-DF2, 29 differences between them of over 0.2 eV (0.87 on average) were 58% off, and 86% had the right sign. So rev-vdW-DF2 missed our pass mark (0.2 eV and 25%, with differences under 50% off and 85% right in sign). RPBE met it. Trends between faces are barely tested. No measured case had a halogen, a precursor or a large ligand, or was on Mo or a silicide. That check is of clean faces. Among spectators only two values were checked, water's binding among O on Ru and CO's barrier to burning among O on Rh (with 0.44 of a layer, against the measured 0.5), and the mean absolute error was 0.18 eV (20% of the mean size) in rev-vdW-DF2, 0.33 (37%) in r²SCAN+rVV10, 0.18 (21%) in optB88-vdW and 0.27 (30%) in RPBE. These are too few for a pass."], "members": [{"member": "none", "rev-vdW-DF2": 0.31, "r²SCAN+rVV10": 0.15, "optB88-vdW": 0.3, "RPBE": 1.08}, {"member": "CO*, 6 in the cell, or 6.0 a nm²", "rev-vdW-DF2": 0.56, "r²SCAN+rVV10": 0.41, "optB88-vdW": 0.51, "RPBE": 1.45}, {"member": "O*, 6 in the cell, or 6.0 a nm²", "note": "Its own record lists doubts.", "rev-vdW-DF2": 1.04, "r²SCAN+rVV10": 0.88, "optB88-vdW": 1.04, "RPBE": 1.94}, {"member": "CO*, 10 in the cell, or 9.9 a nm²", "note": "Its own record lists doubts.", "rev-vdW-DF2": 1.11, "r²SCAN+rVV10": 0.92, "optB88-vdW": 1.06, "RPBE": 2.38}, {"member": "O*, 10 in the cell, or 9.9 a nm²", "note": "Its own record lists doubts. ", "rev-vdW-DF2": 2.08, "r²SCAN+rVV10": 1.98, "optB88-vdW": 2.09, "RPBE": 3.0}], "agreement": {"margin": 0.05, "all methods but RPBE": {"on_each_member's_sign": {"agree": 5, "disagree": 0}, "on_each_pair's_order": {"agree": 9, "disagree": 0, "too_close_to_tell": 1}}, "all methods": {"on_each_member's_sign": {"agree": 5, "disagree": 0}, "on_each_pair's_order": {"agree": 9, "disagree": 0, "too_close_to_tell": 1}}, "r²SCAN+rVV10 against rev-vdW-DF2": {"on_each_member's_sign": {"agree": 5, "disagree": 0}, "on_each_pair's_order": {"agree": 9, "disagree": 0, "too_close_to_tell": 1}, "mean_difference": -0.152, "mean_absolute_difference_as_percent_of_the_mean_size": 14.9, "mean_absolute_difference_in_changes_between_members_as_percent_of_their_mean_size": 4.6}, "optB88-vdW against rev-vdW-DF2": {"on_each_member's_sign": {"agree": 5, "disagree": 0}, "on_each_pair's_order": {"agree": 9, "disagree": 0, "too_close_to_tell": 1}, "mean_difference": -0.02, "mean_absolute_difference_as_percent_of_the_mean_size": 2.4, "mean_absolute_difference_in_changes_between_members_as_percent_of_their_mean_size": 4.2}, "RPBE against rev-vdW-DF2": {"on_each_member's_sign": {"agree": 5, "disagree": 0}, "on_each_pair's_order": {"agree": 10, "disagree": 0}, "mean_difference": 0.95, "mean_absolute_difference_as_percent_of_the_mean_size": 93.1, "mean_absolute_difference_in_changes_between_members_as_percent_of_their_mean_size": 25.2}}}]}